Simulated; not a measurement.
{"material": "monolayer InSe on Tl(0001)", "family": "contacts to monolayer semiconductors", "design": {"channel": "InSe", "contact": "Tl", "face": null}, "system": "monolayer InSe on Tl(0001)", "channel": "InSe", "contact": "Tl", "contact_structure": "hcp", "contact_face": "(0001)", "method": "One unstrained sheet on a slab of the contact, relaxed in r²SCAN+rVV10 by our DFT code, with 0.1 eV of Gaussian smearing, from a structure that the learned potential PET-MAD had chosen and relaxed. The Fermi level and the electrostatic potential are from r²SCAN+rVV10 single points in our DFT code. The work of separation is from r²SCAN+rVV10 single points on the whole and its two parts, in our DFT code. The free sheet's HSE06 band edges, from our DFT code, with corrections for spin–orbit coupling and the k-mesh from r²SCAN+rVV10 in VASP 6.6.1 (our patched build), are placed by the electrostatic potential at the sheet's innermost atoms. The values are the cells' weighted mean. The sheet can shift the work function even of this contact's underside, so that is taken from a single point on each bare slab, with the contact's atoms left in place, in r²SCAN+rVV10 in our DFT code. The change in the vacuum level is counted from that bare underside too, so it includes any change that the sheet makes by moving the contact's top atoms.", "check_against_measurements": {"summary": "Against published spectra of 18 monolayers on clean conductors (such as those of Bruix et al.), hole barriers were 0.20 eV off (root mean square, and 0.64 at worst), and the change from one channel to another 0.13 eV off, while three monolayer transistors' electron barriers (Xing et al. and Liu et al.) were 0.16 to 0.63 eV under the calculated ones. The change from one contact to another is much less sure: in those spectra it was 0.23 eV off, no better than predicting no change (0.20), and in devices, mostly of thicker flakes that were calculated as one sheet, it was 0.34 eV off against 0.42, a gain that rests on one laboratory's series, with only 5 of 14 large calculated changes measured at half their size or more. One more measured contact gave no result, as its relaxation didn't settle. A later comparison, with one spectrum each of MoSSe, WSSe, PtTe₂, phosphorene, arsenene and PbI₂ (such as that of Sakano et al.), was worse: their hole barriers were 0.38 eV off (0.73 for phosphorene), and a change of channel 0.41 eV, against 0.73 for predicting none. Beyond those, only the dichalcogenides of Mo and W, PtSe₂, InSe and GaSe were compared. The other properties, the metallic compounds and most of the other contacts weren't.", "properties": {"electron barrier": {"bar": "missed, with an error of 0.23 eV in a change of contact in spectra, against 0.20 for predicting no change, though it met the bar in devices and, over all the spectra, for a change of channel", "least_change_taken_as_resolved": "0.45 eV"}, "hole barrier": {"bar": "missed, with an error of 0.23 eV in a change of contact in spectra, against 0.20 for predicting no change, though it met the bar in devices and, over all the spectra, for a change of channel", "least_change_taken_as_resolved": "0.45 eV"}}, "failed": {"a barrier's change between two contacts, against spectra": "an error in a change of 0.23 eV, against a bar of 0.40 and 0.20 for predicting no change, though it beat that against devices"}}, "limits": "This is an ideal, clean and static contact to an undoped sheet, unlike a metal that is evaporated straight onto one. The free sheet's edges are moved rigidly, which leaves out the contact's screening of the gap and the mixing of their states. Barriers read from transistors can be far lower. Only pure Fe, Co and Ni have spin, and no charge density wave is looked for, though a contact's free top layer can relax into one. A thin slab's work function and the change in its vacuum level swing with its thickness, and the sheet can settle differently on each slab. Here the two slabs' changes are 0.24 eV apart (6.6% of the work function).", "definitions": "The electron barrier is the sheet's conduction edge less the Fermi level, and the hole barrier the Fermi level less its valence edge. The spacing is between the two facing planes of atoms. The work of separation parts the two without letting either relax.", "free_sheet": {"structure": "GaSe type", "lattice_A": [4.007, 4.007], "ionisation_energy_eV": 6.473, "electron_affinity_eV": 4.061}, "values": {"electron_barrier_eV": 0.057, "hole_barrier_eV": 2.355, "work_function_of_slab_underside_eV": 3.567, "vacuum_level_change_on_adding_sheet_eV": 0.618, "rigid_work_of_separation_J_per_m2": 0.399, "spacing_between_outer_planes_A": 3.143}, "cells": [{"contact_thickness": "4 planes", "contact_strains": [-0.0107, -0.0107], "area_A2": 41.72, "weight": 0.5, "values": {"electron_barrier_eV": 0.061, "hole_barrier_eV": 2.351, "work_function_of_slab_underside_eV": 3.448, "vacuum_level_change_on_adding_sheet_eV": 0.736, "rigid_work_of_separation_J_per_m2": 0.408, "spacing_between_outer_planes_A": 3.155}, "largest_force_eV_per_A": 0.034, "structure_from_learned_potential": {"cell_A": [[0.0, 6.941, 0.0], [-6.011, -3.47, 0.0], [0.0, 0.0, 31.005]], "symbols": ["In", "In", "Se", "Se", "In", "In", "Se", "Se", "In", "In", "Se", "Se", "Tl", "Tl", "Tl", "Tl", "Tl", "Tl", "Tl", "Tl", "Tl", "Tl", "Tl", "Tl", "Tl", "Tl", "Tl", "Tl"], "positions_A": [[-4.02, 5.622, 22.727], [-4.012, 5.608, 19.918], [-4.022, 7.935, 24.004], [-4.024, 7.919, 18.588], [-0.014, 5.621, 22.724], [-0.013, 5.61, 19.915], [-0.014, 7.935, 24.002], [-0.012, 7.93, 18.601], [-2.019, 9.092, 22.726], [-2.023, 9.079, 19.917], [-2.017, 11.405, 24.005], [-2.012, 11.39, 18.586], [-0.046, 3.488, 15.514], [-3.03, 1.787, 15.425], [-0.029, 0.002, 15.412], [-3.058, -1.678, 15.428], [-5.009, -1.735, 12.567], [-2.004, 0.0, 12.567], [-5.009, 1.735, 12.567], [-2.004, 3.47, 12.567], [0.0, 3.47, 9.815], [-3.005, 1.735, 9.815], [0.0, 0.0, 9.815], [-3.005, -1.735, 9.815], [-5.009, -1.735, 7.0], [-2.004, 0.0, 7.0], [-5.009, 1.735, 7.0], [-2.004, 3.47, 7.0]]}, "structure_after_dft": {"cell_A": [[0.0, 6.941, 0.0], [-6.011, -3.47, 0.0], [0.0, 0.0, 31.005]], "symbols": ["In", "In", "Se", "Se", "In", "In", "Se", "Se", "In", "In", "Se", "Se", "Tl", "Tl", "Tl", "Tl", "Tl", "Tl", "Tl", "Tl", "Tl", "Tl", "Tl", "Tl", "Tl", "Tl", "Tl", "Tl"], "positions_A": [[-4.018, 5.616, 22.645], [-4.017, 5.614, 19.861], [-4.021, 7.928, 23.92], [-4.027, 7.926, 18.546], [-0.013, 5.611, 22.643], [-0.016, 5.616, 19.858], [-0.012, 7.926, 23.914], [-0.018, 7.935, 18.558], [-2.018, 9.085, 22.646], [-2.028, 9.086, 19.862], [-2.016, 11.398, 23.919], [-2.017, 11.397, 18.546], [-0.048, 3.49, 15.472], [-3.017, 1.802, 15.378], [-0.036, -0.018, 15.346], [-3.08, -1.667, 15.383], [-5.009, -1.735, 12.591], [-2.004, 0.0, 12.591], [-5.009, 1.735, 12.591], [-2.004, 3.47, 12.591], [0.0, 3.47, 9.901], [-3.005, 1.735, 9.901], [0.0, 0.0, 9.901], [-3.005, -1.735, 9.901], [-5.009, -1.735, 7.128], [-2.004, 0.0, 7.128], [-5.009, 1.735, 7.128], [-2.004, 3.47, 7.128]]}}, {"contact_thickness": "5 planes", "contact_strains": [-0.0107, -0.0107], "area_A2": 41.72, "weight": 0.5, "values": {"electron_barrier_eV": 0.053, "hole_barrier_eV": 2.359, "work_function_of_slab_underside_eV": 3.686, "vacuum_level_change_on_adding_sheet_eV": 0.499, "rigid_work_of_separation_J_per_m2": 0.39, "spacing_between_outer_planes_A": 3.131}, "largest_force_eV_per_A": 0.032, "structure_from_learned_potential": {"cell_A": [[0.0, 6.941, 0.0], [-6.011, -3.47, 0.0], [0.0, 0.0, 33.871]], "symbols": ["In", "In", "Se", "Se", "In", "In", "Se", "Se", "In", "In", "Se", "Se", "Tl", "Tl", "Tl", "Tl", "Tl", "Tl", "Tl", "Tl", "Tl", "Tl", "Tl", "Tl", "Tl", "Tl", "Tl", "Tl", "Tl", "Tl", "Tl", "Tl"], "positions_A": [[-4.02, 5.618, 25.593], [-4.014, 5.6, 22.785], [-4.022, 7.931, 26.869], [-4.023, 7.912, 21.457], [-0.016, 5.615, 25.59], [-0.014, 5.6, 22.782], [-0.016, 7.93, 26.865], [-0.013, 7.919, 21.467], [-2.02, 9.089, 25.59], [-2.022, 9.071, 22.783], [-2.018, 11.4, 26.871], [-2.014, 11.383, 21.455], [-0.056, 3.473, 18.391], [-3.038, 1.78, 18.287], [-0.037, -0.014, 18.273], [-3.068, -1.686, 18.292], [-5.009, -1.735, 15.434], [-2.004, 0.0, 15.434], [-5.009, 1.735, 15.434], [-2.004, 3.47, 15.434], [0.0, 3.47, 12.636], [-3.005, 1.735, 12.636], [0.0, 0.0, 12.636], [-3.005, -1.735, 12.636], [-5.009, -1.735, 9.841], [-2.004, 0.0, 9.841], [-5.009, 1.735, 9.841], [-2.004, 3.47, 9.841], [0.0, 3.47, 7.0], [-3.005, 1.735, 7.0], [0.0, 0.0, 7.0], [-3.005, -1.735, 7.0]]}, "structure_after_dft": {"cell_A": [[0.0, 6.941, 0.0], [-6.011, -3.47, 0.0], [0.0, 0.0, 33.871]], "symbols": ["In", "In", "Se", "Se", "In", "In", "Se", "Se", "In", "In", "Se", "Se", "Tl", "Tl", "Tl", "Tl", "Tl", "Tl", "Tl", "Tl", "Tl", "Tl", "Tl", "Tl", "Tl", "Tl", "Tl", "Tl", "Tl", "Tl", "Tl", "Tl"], "positions_A": [[-4.019, 5.608, 25.578], [-4.014, 5.605, 22.785], [-4.022, 7.921, 26.853], [-4.026, 7.917, 21.467], [-0.014, 5.603, 25.576], [-0.016, 5.605, 22.783], [-0.014, 7.919, 26.846], [-0.017, 7.924, 21.482], [-2.019, 9.079, 25.578], [-2.03, 9.079, 22.785], [-2.017, 11.39, 26.854], [-2.017, 11.388, 21.464], [-0.037, 3.479, 18.358], [-3.034, 1.768, 18.337], [-0.036, -0.0, 18.329], [-3.051, -1.708, 18.337], [-5.009, -1.735, 15.464], [-2.004, 0.0, 15.464], [-5.009, 1.735, 15.464], [-2.004, 3.47, 15.464], [0.0, 3.47, 12.638], [-3.005, 1.735, 12.638], [0.0, 0.0, 12.638], [-3.005, -1.735, 12.638], [-5.009, -1.735, 9.82], [-2.004, 0.0, 9.82], [-5.009, 1.735, 9.82], [-2.004, 3.47, 9.82], [0.0, 3.47, 6.967], [-3.005, 1.735, 6.967], [0.0, 0.0, 6.967], [-3.005, -1.735, 6.967]]}}], "notes_on_the_results": {"notes": ["in the slab's own method the sheet's conduction edge lies at −0.09 eV from the Fermi level, so with 0.1 eV of smearing electrons enter that band and hold the Fermi level there; the electron barrier uses HSE06's edge with its spin–orbit shift, which lies at +0.15 eV from that one"]}, "run_times": ["starting structure from the learned potential PET-MAD, 2 runs (28 to 32 atoms): 18 to 22 s each on 16 vCPUs (AMD EPYC).", "r²SCAN+rVV10 relaxation in our DFT code, 2 runs (28 to 32 atoms): 54 to 62 s each on 16 vCPUs (AMD EPYC).", "r²SCAN+rVV10 single point in our DFT code, 2 runs (28 to 32 atoms): 70 to 91 s each on 16 vCPUs (AMD EPYC).", "r²SCAN+rVV10 single points on the whole and its two parts in our DFT code, 2 runs (28 to 32 atoms): 50 to 67 s each on 16 vCPUs (AMD EPYC).", "single point in r²SCAN+rVV10, in our DFT code, 2 runs (16 to 20 atoms): 41 to 66 s each on 8 vCPUs (AMD EPYC, Intel Xeon)."]}